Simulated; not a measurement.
{"formula": "Sr2CoSnO6", "space_group": "P4/mmm", "property": "electric field gradients and quadrupole couplings", "method": {"name": "r²SCAN+U (U = 2.3 eV on Co)", "program": "dft", "known_error": "In our tests on 74 crystals, none a known magnet or with a U, 83 quadrupole couplings lay typically 10% from the measured ones, but small ones can be far off, and in four salts with nearly degenerate d orbitals Fe's Mössbauer splittings were mostly 1.6 to 3 times too large."}, "notes": ["The gradients are for atoms at rest. Vzz is the tensor's principal value of largest size. A coupling is the size of eQVzz/h, for the isotope's tabulated quadrupole moment Q (Stone, IAEA, INDC(NDS)-0833, 2021). A site's number counts its element's sites in the structure's order.", "Spin–orbit coupling is left out, which can move the gradients at and beside Sn. In our tests it moved some heavy elements' by next to nothing, and Bi's in Bi₂Se₃ by over half.", "The remaining notes are on the crystal's structure and ground state.", "r²SCAN+U can choose the wrong magnetic order, or give one to a crystal that really has none."], "caution": "Some of these results are doubtful; see the notes after them.", "values": {"sites": {"Sr": {"Vzz_1e21_V_per_m2": -0.48, "asymmetry": 0.34, "isotope": "87Sr", "quadrupole_coupling_size_MHz": 3.52, "highest_NQR_line_MHz": 0.581}, "Co": {"Vzz_1e21_V_per_m2": 12.5, "asymmetry": 0.07, "Vzz_axis": "along c (towards a neighbouring O)", "isotope": "59Co", "quadrupole_coupling_size_MHz": 127, "highest_NQR_line_MHz": 27.2}, "Sn": {"Vzz_1e21_V_per_m2": 8.66, "asymmetry": 0.04}, "O1": {"Vzz_1e21_V_per_m2": 9.87, "asymmetry": 0.17, "isotope": "17O", "quadrupole_coupling_size_MHz": 6.11, "highest_NQR_line_MHz": 1.82}, "O2": {"Vzz_1e21_V_per_m2": 20.2, "asymmetry": 0.01, "isotope": "17O", "quadrupole_coupling_size_MHz": 12.5, "highest_NQR_line_MHz": 3.75}, "O3": {"Vzz_1e21_V_per_m2": 10.5, "asymmetry": 0.0, "isotope": "17O", "quadrupole_coupling_size_MHz": 6.52, "highest_NQR_line_MHz": 1.96}}}, "structure": {"cell": {"a": 3.998, "c": 7.757}, "sites": [["Sr", "2g", 0, 0, 0.2279], ["Co", "1c", 0.5, 0.5, 0], ["Sn", "1d", 0.5, 0.5, 0.5], ["O", "2e", 0, 0.5, 0.5], ["O", "2f", 0, 0.5, 0], ["O", "2h", 0.5, 0.5, 0.2344]], "relaxed_in": "r²SCAN+U (U = 2.3 eV on Co)", "starting_structure": "a calculated one from the Alexandria database"}, "ground_state": {"method": "r²SCAN+U", "program": "dft", "energy_above_hull_meV_per_atom": 74, "magnetic_order": "antiferromagnetic"}, "notes_on_the_results": {"notes": ["By Löwdin's projections, Co's d orbitals hold 6.90 electrons, and dxy + dx²−y² − (dxz + dyz)/2 − dz² is +0.66, with z along the axis of Vzz. These counts move charge from anions to cations, so they compare only between sites with like neighbours, and to about 0.03 electron. A positive imbalance makes Vzz more positive, but uneven p orbitals, which aren't counted, often outweigh it.", "At Sr, Sn, O1, O2 and O3, a coarser mesh of k-points may change the gradient by up to a quarter, or by 0.04 × 10²¹ V/m² where it is small.", "The gradients are those of the magnetic state, whose order, uneven filling of the orbitals or slight distortion can give a site a gradient or an asymmetry that the structure's symmetry forbids. Where it makes a site's atoms differ, the largest is given. Vzz runs from −0.48 to −0.35 at Sr and from +12.7 to +20.2 at O2. An NQR line leaves out the hyperfine field of that order, which would split it.", "The remaining notes are on the crystal's structure and ground state.", "In its magnetic order, a distortion shifts atoms by up to 0.01 Å, which is averaged out in the structure that is given.", "The electrons with a U may settle in several states, and this is the lowest that a search found in this cell.", "The crystal comes out as a metal with its U, which suits insulators: a U favours moments, and an order of charges or orbitals that would open a gap can be missed."]}, "run_times": {"this_property": ["r²SCAN+U single point with electric field gradients, 2 runs (40 atoms, spin-polarised): 36 s (112 k-points) and 82 s (200 k-points) on 16 vCPUs (AMD EPYC).", "r²SCAN+U single point (40 atoms, 256 k-points, spin-polarised): 2.1 min on 16 vCPUs (AMD EPYC).", "Together these used 66 vCPU-minutes."]}}